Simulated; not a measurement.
{"series": "Al(dmap)I* (dmap is 1-dimethylamino-2-propoxide, C5H12NO), on the clean faces of conductors", "what_changes": "the face", "about": "These values are gathered from the members' own records, and the series may have further members that aren't given here. A pair of members is compared in the methods that have both. The methods disagree on it if two put it in opposite orders, each by more than any stated margin, and it's otherwise too close to tell if one is within that margin. Signs are counted likewise. A percentage is null where the mean size is within the margin. Agreement between methods doesn't show that they're right.", "quantities": [{"quantity": "the energy of Al(solid) + 5 CH4(g) + H2O(g) + NH3(g) + HI(g) → Al(dmap)I* + 7 H2(g), in eV", "methods_and_checks": ["Plane-wave PAW DFT. rev-vdW-DF2 made the structures and vibrations, from starts that learned potentials proposed, and r²SCAN+rVV10, optB88-vdW and RPBE are single points on those structures. optB88-vdW is close kin to rev-vdW-DF2, so their agreement shows little, and RPBE has no dispersion, so it binds large fragments too weakly. A star marks what is adsorbed. Each fragment is alone in its cell on a clean face, where a film that grows is crowded and rough. Energies are electronic, with no zero-point energy unless they say so. Against 9 binding energies of H, O and small molecules on Ru, Rh and Ir, derived from measurements, the mean absolute error was 0.33 eV (29% of the mean size) in rev-vdW-DF2, 0.49 (43%) in r²SCAN+rVV10, 0.33 (29%) in optB88-vdW and 0.29 (25%) in RPBE. In rev-vdW-DF2, all of them were too strong. RPBE's error is mostly that of NH₃ and two alkanes, which it binds too weakly or not at all. In rev-vdW-DF2, 7 differences between them of over 0.2 eV (0.61 on average) were 25% off, and 100% had the right sign. So rev-vdW-DF2 missed our pass mark (0.2 eV and 25%, with differences under 50% off and 85% right in sign). Trends between faces are barely tested. No measured case had a halogen, a precursor or a large ligand, or was on Mo or a compound. In all 26 whole reactions that were checked against tabulated enthalpies (of metal halides, carbonyls and RuO₄), all four methods put the way from the gaseous precursor to the film too far uphill, by a mean 1.6 to 1.9 eV a molecule (47% to 57% of the mean size). Their spread doesn't show this error, and how it's shared among the steps is unknown."], "members": [{"member": "NiAl(100)", "note": "In DFT 3 of its 5 starts didn't stay whole, and the lowest of those became Al(dmap)* + I*, so this minimum may be a high and short-lived one, whose energy is no guide to how strongly the face binds it.", "rev-vdW-DF2": -0.23, "r²SCAN+rVV10": 0.11, "optB88-vdW": -0.6, "RPBE": 2.52}, {"member": "NiAl(110)", "rev-vdW-DF2": 0.03, "r²SCAN+rVV10": 0.27, "optB88-vdW": -0.33, "RPBE": 2.85}, {"member": "Ni₂Al₃(10-11)", "rev-vdW-DF2": 0.03, "r²SCAN+rVV10": 0.43, "optB88-vdW": -0.35, "RPBE": 2.69}, {"member": "η₂-CuAl(001)", "rev-vdW-DF2": 0.07, "r²SCAN+rVV10": 0.44, "optB88-vdW": -0.36, "RPBE": 2.85}, {"member": "θ-CuAl₂(001)", "rev-vdW-DF2": 0.35, "r²SCAN+rVV10": 0.73, "optB88-vdW": -0.04, "RPBE": 2.92}, {"member": "θ-CuAl₂(101)", "rev-vdW-DF2": 0.32, "r²SCAN+rVV10": 0.46, "optB88-vdW": -0.03, "RPBE": 3.0}], "agreement": {"margin": 0.05, "all methods but RPBE": {"on_each_member's_sign": {"agree": 0, "disagree": 4, "too_close_to_tell": 2}, "on_each_pair's_order": {"agree": 9, "disagree": 0, "too_close_to_tell": 6}}, "all methods": {"on_each_member's_sign": {"agree": 0, "disagree": 4, "too_close_to_tell": 2}, "on_each_pair's_order": {"agree": 9, "disagree": 2, "too_close_to_tell": 4}}, "r²SCAN+rVV10 against rev-vdW-DF2": {"on_each_member's_sign": {"agree": 3, "disagree": 1, "too_close_to_tell": 2}, "on_each_pair's_order": {"agree": 9, "disagree": 0, "too_close_to_tell": 6}, "mean_difference": 0.312, "mean_absolute_difference_as_percent_of_the_mean_size": 181.6, "mean_absolute_difference_in_changes_between_members_as_percent_of_their_mean_size": 45.9}, "optB88-vdW against rev-vdW-DF2": {"on_each_member's_sign": {"agree": 1, "disagree": 1, "too_close_to_tell": 4}, "on_each_pair's_order": {"agree": 11, "disagree": 0, "too_close_to_tell": 4}, "mean_difference": -0.38, "mean_absolute_difference_as_percent_of_the_mean_size": 221.4, "mean_absolute_difference_in_changes_between_members_as_percent_of_their_mean_size": 13.1}, "RPBE against rev-vdW-DF2": {"on_each_member's_sign": {"agree": 3, "disagree": 1, "too_close_to_tell": 2}, "on_each_pair's_order": {"agree": 11, "disagree": 0, "too_close_to_tell": 4}, "mean_difference": 2.71, "mean_absolute_difference_as_percent_of_the_mean_size": 1578.6, "mean_absolute_difference_in_changes_between_members_as_percent_of_their_mean_size": 44.1}}}]}